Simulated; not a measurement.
{"film": "amorphous In–Ga–Zn oxide (In:Ga:Zn = 10:1:1)", "defect": "one added F", "series": "Added F atoms in amorphous In–Ga–Zn oxide (In:Ga:Zn = 10:1:1), from site to site", "method": "Plane-wave PAW DFT in our DFT code, at the one k-point (¼, ¼, ¼) and at the film's own fixed lattice. r²SCAN found the structures, with the middle of a smooth cutoff at 330 eV in the searches and then at 540 eV. HSE06, DD-PBE0 and HISS are single points at those structures, at 510 eV. DD-PBE0 has 1/ε∞ = 0.25 of exact exchange, by the film's calculated ε∞, and HISS is a double range-separated hybrid. An even number of electrons was relaxed without spin, and then tested for a lower magnetic state in r²SCAN, but not in the hybrids. \"HSE06, relaxed\" is no single point, but has each structure converged again in HSE06. At each charge DFT relaxed starting structures about the site. Where a first round of those gave a form of the wanted sort, with an even number of electrons, a learned potential proposed more. The lowest form of that sort was taken, which needn't be the lowest in the cell. Where hops were searched, it then settled, step by step, into any lower minimum that it reaches with its charge kept, either over less than 0.2 eV or, if that minimum is no hop away, by a way no higher than its lowest hop. The film wasn't annealed about it. Only the ion F⁻ was searched, between the film's atoms or in the place of an O that it pushes out. The first starts lay within about 3.5 Å of the chosen O, and were followed wherever they relaxed to. A formation energy has the Fermi level at the same method's conduction edge, counts F from ½F₂ at rest, and has Kumagai and Oba's correction for a charge's images. The edges are from a 2×2×2 mesh through Γ. Electrons that spread over more than a quarter of the atoms are the band's, and give no value. Atoms' charges and spins, lengths and harmonic wavenumbers are r²SCAN's, the last with all but the defect's own atoms held. A free energy adds the ideal gases, those atoms' modes and an O₂'s spin states, less the chosen O's three modes for each O of the film that those atoms include or replace, and no other change in the film's vibrations or edges. To see whether the glass itself had relaxed, each of r²SCAN's forms was undone and relaxed, which can miss a gain. A form one hop away wasn't, and may include one. It's the end of a hop that was recorded, and others may end lower. In, Ga and Zn count as bonded to O, F or N within 2.65, 2.35 and 2.5 Å, and to Cl within 0.35 more. Two anions are bonded within 2.1 Å, or 2.3 with Cl. A metal's count of O leaves out an added O₂. Its bond to O is broken or made if it passes that length by 0.15 Å on both sides. Coordinates are in Å from the middle of the defect's anions, or from the O that has most of a lone hole, as are a form's distances to the chosen site and to other forms. The film's change leaves out any atom that is added or taken out, with its bonds.", "film's_making": "The film is modelled by 7 cubic, periodic and stoichiometric cells of 177 atoms, with no surface and no hydrogen of their own. A learned potential cooled each from a melt, at 30 K/ps from 1,900 to 700 K, at no pressure. Most compositions were cooled more slowly, but those like this one then tend to crystallise. 1 more of this film's cells was dropped for beginning to crystallise. r²SCAN relaxed the cells to zero pressure, though a cube keeps a shear stress of about 1 GPa, and aged them: it put a vacancy (neutral, and +2) or a proton at each O, or a hydride beside each metal atom, relaxed, undid that and relaxed again, and kept any form that was over 0.04 eV lower with no O–O or metal–metal bond. A wider search can still find lower ones. A sputtered or ALD film isn't made so, and its structure may differ.", "known_errors": "At 30 sites of ten such defects in three compositions, r²SCAN's search was repeated with up to twice the starts and other random shakes. Of their 55 forms, 51 kept their energy within 0.05 eV. The other four differed by 0.3 to 0.5 eV (20 to 35% of r²SCAN's mean gap), two each way, so a search can miss a lower form. In cells four times as large, relaxed again in r²SCAN at the lower cutoff and with no new search, 55 formation energies moved by 0.13 eV, and 39 levels by 0.12 (root mean squares; both about 9% of that gap). Those of charged added O, of two holes and of two trapped electrons moved by up to 0.5. At the same structures, 16 r²SCAN levels differed in VASP by 0.04 eV, and 47 formation energies by 0.08 (root mean squares; 3 and 6% of that gap).", "lab_check": "No energy or level of this defect in an amorphous film was compared with a measurement, so those and their trends with composition are unchecked. In crystals, the enthalpies of making ZnF₂ and GaF₃ from their metals' oxides and F₂, with O₂ given off, were compared with measured ones, at 298 K and with r²SCAN's harmonic modes. HSE06's were 2.5% off (0.05 eV for each F; a root mean square), within our bar of 0.2 eV, r²SCAN's and DD-PBE0's 3%, and HISS's 6%. HSE06's gap of amorphous InGaZnO₄ is 21% under measured ones, and DD-PBE0's and HISS's are 8 to 9% over.", "cell": {"atoms": "In60 Ga6 Zn6 O105", "side_Å": 13.31, "film's_density_g/cm³": 6.57}, "site": "cell 6, site 79, an O that was chosen at random, apart from its cell's others", "cell's_gap_eV": {"r²SCAN": 1.04, "HSE06": 2.03, "DD-PBE0": 2.72, "HISS": 2.94, "HSE06, relaxed": 2.1}, "calculated_static_permittivity_in_the_correction": 14.6, "charges": [{"charge": "−1", "starting_structures": "45", "it_is": "a fluoride ion", "its_anions": [{"atom": "F", "its_metals_(and_how_many_O_each_has)": "In at 2.04 Å (5 O), In at 2.08 Å (5 O)", "Bader_charge_e": -0.78}], "from_the_chosen_site_Å": 6.03, "film's_change": {"furthest_move": "O by 1.37 Å", "move_over_0.5_Å": "2 O and 1 In", "bonds_broken": "2 In–O", "bonds_made": "2 In–O"}, "atoms_within_3.5_Å_xyz": "F 0.00 0.00 0.00; In 1.17 -0.72 -1.52; In -0.07 1.79 1.07; O -2.07 1.48 0.19; O 1.93 -1.90 0.26; O -0.18 -2.47 -1.34; O -0.97 -1.68 2.07; O 1.80 1.31 1.90; O 1.27 2.65 -0.41; O -1.65 -0.24 -2.46; Zn -1.28 -2.85 0.41; In -3.03 -0.05 -0.90; In 1.08 -2.13 2.19; O 0.81 1.11 -2.94; O 3.08 0.14 -1.13; O -1.16 1.47 2.90", "its_own_atoms'_wavenumbers_cm⁻¹": [525, 259, 186], "formation_energy_eV": {"r²SCAN": -3.05, "HSE06": -2.96, "DD-PBE0": -3.28, "HISS": -3.67, "HSE06, relaxed": -2.98}, "of_which_the_images'_correction_in_r²SCAN_eV": 0.09, "to_add_for_a_free_energy_eV": {"against": "1 bar of F₂", "100 °C": 0.33}}], "notes": ["At charge −1, this is the form into which it settled while its hops were searched, 0.23 eV under the first search's lowest in r²SCAN."], "note_on_the_runs": "A run of rough relaxations has up to four, with the time of all and the steps of the longest.", "run_times": ["rough r²SCAN relaxations of a search, in our DFT code, 14 runs (177 to 178 atoms): 95 to 2,205 s each on 4 vCPUs (AMD EPYC, AMD EPYC 9755, Intel Xeon).", "relaxations with a learned potential, and not DFT (178 atoms): 9 s on one shared H100.", "r²SCAN relaxation and single point, in our DFT code, 3 runs (177 to 178 atoms): 206 to 612 s each on 8 vCPUs (AMD EPYC, Intel Xeon).", "single points in HSE06, DD-PBE0, HISS, with the search for lower states, in our DFT code, 2 runs (178 atoms): 51 to 57 s each on one H100.", "HSE06 relaxation and single point, in our DFT code, 2 runs (178 atoms): 28 to 30 s each on one H100.", "r²SCAN force constants by finite differences, in our DFT code, 3 runs (177 to 178 atoms): 194 to 433 s each on 8 vCPUs (AMD EPYC, AMD EPYC 9755, Intel Xeon).", "the molecule F₂ in each method, with its modes, in our DFT code (2 atoms): 194 s on 8 vCPUs (AMD EPYC 9755).", "rough r²SCAN relaxations of a search, in our DFT code (177 atoms): 35 s on 8 vCPUs (AMD EPYC).", "r²SCAN relaxation and single point, in our DFT code (177 atoms): 12 s on one H200.", "single points in HSE06, DD-PBE0, HISS, with the search for lower states, in our DFT code (177 atoms): 38 s on one H200.", "HSE06 relaxation and single point, in our DFT code (177 atoms): 21 s on one H200.", "single points in r²SCAN, HSE06, DD-PBE0, HISS, with the search for lower states, in our DFT code (177 atoms): 131 s on one H200.", "single points in HSE06, with the search for lower states, in our DFT code (177 atoms): 39 s on one H200."]}